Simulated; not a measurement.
{"material": "amorphous As₂₇Ga₁₀Ge₆S₃₂.₅Se₂₄.₅", "family": "chalcogenide glasses", "design": {"Ge": 6, "As": 27, "Sb": 0, "Si": 0, "Ga": 10, "chalcogens": {"S": 57, "Se": 43}}, "nominal_atomic_percent": {"As": 27, "Ga": 10, "Ge": 6, "S": 32.49, "Se": 24.51}, "method": "A learned potential (a NEP fitted to r²SCAN-D3) cooled 16 melts of about 400 atoms from 1400 K at 0.5 K/ps in LAMMPS. The melts were cooled under 0.1 GPa, which was then released. The densities and neighbours are the potential's, at 300 K, over the 16 that stayed amorphous. The mean coordination counts an atom's neighbours, which lie within 1.18 times the sum of the covalent radii. The neighbours are counted in the same way. The rest are means over small cells, which the potential quenched faster. r²SCAN-D3 in the DFT code relaxed the atoms without spin, in a cell whose volume the potential had set, and HSE06 was run on the result. A gap lies between a cell's highest filled and lowest empty levels at Γ. The gap without tail states leaves about four orbitals per hundred atoms out of each band. The formation energy is from the elements' crystals, with no correction. The quench is many orders of magnitude faster than any real melt's, and the glass has no hydrogen or pores, so a deposited film may be denser or lighter. This composition may crystallise or unmix when it is really melted. In tests r²SCAN-D3 lowered the potential's resting cells by 20 to 75 meV/atom, so the potential's structures are approximate.", "check_against_measurements": {"summary": "This method's density was compared with 44 bulk chalcogenide glasses. It was 5% low on average and 12% low at worst, and a change between any two was off by 4.4% (root mean square). Between like glasses of one series it did no better than keeping the volume of an atom constant. The error follows the composition, for a reason that is unchecked. Ge–As–Se glasses with at most 25% Ge and at least 60% Se were 6 to 10% too light and GeS₂ 12%, while selenides with 33 to 40% Ge were within 2%, glasses with Ga within about 3%, and tellurides 0 to 5% too light. The number density is the same quantity over the known mean mass, so it has the same errors. No deposited film was compared, and nor was any gap, formation energy or coordination number.", "properties": {"density": {"bar": "met", "least_change_taken_as_resolved": "13%"}, "number density": {"bar": "met", "least_change_taken_as_resolved": "13%"}}}, "density_g_per_cm3": {"mean": 3.729, "standard_error": 0.008}, "atoms_per_nm3": {"mean": 36.62, "standard_error": 0.083}, "mean_coordination": {"mean": 2.652, "standard_error": 0.003}, "formation_energy_ev_per_atom": {"mean": -0.224, "standard_error": 0.005}, "r2scan_gap_ev": {"mean": 0.657, "standard_error": 0.214}, "r2scan_gap_without_tail_states_ev": {"mean": 1.843, "standard_error": 0.056}, "hse06_gap_ev": {"mean": 1.026, "standard_error": 0.287}, "hse06_gap_without_tail_states_ev": {"mean": 2.379, "standard_error": 0.062}, "each_glass_density_g_per_cm3": [3.77, 3.737, 3.749, 3.711, 3.69, 3.743, 3.708, 3.735, 3.734, 3.647, 3.693, 3.771, 3.713, 3.736, 3.763, 3.765], "neighbours": {"As": {"As": {"number": 0.81, "distance_angstrom": 2.545}, "Ga": {"number": 0.005, "distance_angstrom": 2.485}, "Ge": {"number": 0.042, "distance_angstrom": 2.488}, "S": {"number": 1.054, "distance_angstrom": 2.28}, "Se": {"number": 1.081, "distance_angstrom": 2.432}}, "Ga": {"As": {"number": 0.014, "distance_angstrom": 2.485}, "Ga": {"number": 0.003, "distance_angstrom": 2.799}, "Ge": {"number": 0.003, "distance_angstrom": 2.838}, "S": {"number": 2.641, "distance_angstrom": 2.305}, "Se": {"number": 1.341, "distance_angstrom": 2.42}}, "Ge": {"As": {"number": 0.19, "distance_angstrom": 2.488}, "Ga": {"number": 0.005, "distance_angstrom": 2.838}, "Ge": {"number": 0.005, "distance_angstrom": 2.799}, "S": {"number": 2.276, "distance_angstrom": 2.24}, "Se": {"number": 1.521, "distance_angstrom": 2.387}}, "S": {"As": {"number": 0.875, "distance_angstrom": 2.28}, "Ga": {"number": 0.812, "distance_angstrom": 2.305}, "Ge": {"number": 0.42, "distance_angstrom": 2.24}, "Se": {"number": 0.001, "distance_angstrom": 2.17}}, "Se": {"As": {"number": 1.191, "distance_angstrom": 2.432}, "Ga": {"number": 0.547, "distance_angstrom": 2.42}, "Ge": {"number": 0.372, "distance_angstrom": 2.387}, "S": {"number": 0.002, "distance_angstrom": 2.17}, "Se": {"number": 0.003, "distance_angstrom": 2.395}}}, "small_cells": {"asked": 6, "relaxed": 6, "with_hse06": 6, "whose_relaxation_ended_early": 0, "with_crystalline_order": 0}, "run_times": ["a learned potential's quench at 0.5 K/ps in LAMMPS, 4 melts to a run, 4 runs (400 atoms): 6,231 to 7,276 s each on 4 vCPUs (AMD EPYC).", "a learned potential's quench of 6 small cells in LAMMPS (81 atoms): 294 s on 4 vCPUs (AMD EPYC).", "r²SCAN-D3 relaxation, 6 runs (81 to 82 atoms): 102 to 262 s each on 16 vCPUs (AMD EPYC).", "r²SCAN-D3 single point, 6 runs (81 to 82 atoms): 8 to 27 s each on 16 vCPUs (AMD EPYC, Intel Xeon).", "HSE06 single point, 6 runs (81 to 82 atoms): 19 to 78 s each on 16 vCPUs (AMD EPYC, Intel Xeon)."]}